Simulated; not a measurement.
{"formula": "TiVO4", "space_group": "P2/c", "property": "band gap and magnetic moments under pressure", "method": {"name": "r²SCAN+U (U = 1.4 eV on Ti and 1 eV on V), from cells of slightly less and more volume with the shape and atoms relaxed, at 0 K", "program": "dft", "known_error": "In our tests of r²SCAN on nine mostly stiff crystals without moments, the gap's dE/d ln V was on average 1.0 eV from the measured one and its dE/dP 7 meV per GPa, though a soft crystal's error per GPa can be many times that, and those tests say nothing of a magnet's slopes."}, "notes": ["The remaining notes are on the crystal's structure and ground state.", "r²SCAN+U can choose the wrong magnetic order, or give one to a crystal that really has none.", "A U can give moments to a compound with one d electron that really has none, as it does the metal SrVO₃, and VO₂, whose ions really pair."], "caution": "Some of these results are doubtful; see the notes after them.", "values": {"gap_slope_with_pressure_meV_per_GPa": -5.9, "gap_slope_with_log_volume_eV": 1.4, "least_direct_gap_slope_with_log_volume_eV": 0.63, "log_moment_slope_with_log_volume": 0.6, "hydrostatic_bulk_modulus_GPa": 238}, "structure": {"cell": {"a": 4.512, "b": 5.415, "c": 4.928, "beta": 90.9}, "sites": [["Ti", "2e", 0, 0.1732, 0.25], ["V", "2f", 0.5, 0.6652, 0.25], ["O", "4g", 0.2287, 0.127, 0.5864], ["O", "4g", 0.2758, 0.379, 0.0831]], "relaxed_in": "r²SCAN+U (U = 1.4 eV on Ti and 1 eV on V)", "starting_structure": "a calculated one from the Alexandria database"}, "ground_state": {"method": "r²SCAN+U", "program": "dft", "energy_above_hull_meV_per_atom": 30, "band_gap_eV": 0.36, "magnetic_order": "ferromagnetic"}, "notes_on_the_results": {"notes": ["With 1% less and more volume (steps of 0.01 in ln V), and the shape and atoms relaxed, in the same magnetic order, the pressure changes by +2.44 and −2.32 GPa, which is a bulk modulus of 238 GPa. Each 1% of volume changes a by 0.32%, b by 0.40% and c by 0.28%, and the angles too.", "The r²SCAN+U gap changes by −14 meV when squeezed and by +14 meV when stretched, so dE/d ln V is 1.40 eV and dE/dP is −5.9 meV per GPa.", "The least direct gap changes by −6 meV when squeezed and by +6 meV when stretched, so its dE/d ln V is 0.63 eV and its dE/dP is −2.6 meV per GPa.", "The integral of the spin density's size, which is 0.21 μB per atom, changes by −0.60% when squeezed and by +0.61% when stretched, so d ln m/d ln V is 0.60. The net moment doesn't change.", "A small strain leads to a lower energy, so the structure may be unstable, and these results are for it with its symmetry kept.", "A slope of under 1 eV in the volume is within the method's error, so even its sign is unsure.", "The remaining notes are on the crystal's structure and ground state.", "Another structure of this formula, one from Alexandria in space group C2/m, lies 25 meV per atom below the crystal.", "The gap depends on the magnetic order: on the k-points of the final runs in r²SCAN+U, an order with opposed spins at +2.4 meV per V has a gap about 0.4 eV wider than the given order's."]}, "run_times": {"this_property": ["r²SCAN+U relaxation in a fixed cell, 7 runs (12 atoms, 300 k-points, spin-polarised): from 9 s (1 step) to 41 s (5 steps) on 16 vCPUs (AMD EPYC), summing to 2.9 min.", "r²SCAN+U single point with band energies, 3 runs (12 atoms, 300 k-points, bands at 75 k-points, spin-polarised): 12 to 14 s each on 16 vCPUs (AMD EPYC), summing to 39 s.", "Together these used 56 vCPU-minutes."]}}